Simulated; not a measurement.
{"formula": "Ba3V2S7", "space_group": "P6_3", "property": "piezoelectric response", "method": {"name": "r²SCAN+rVV10, from the Berry phases and stresses of strained cells, the Born charges and the vibrations at Γ, at 0 K, with those charges from Berry phases, and with the electronic permittivity in PBEsol+U (U = 2.4 eV on V), in its magnetic order and averaged over that order's domains", "program": "dft", "known_error": "In our tests of r²SCAN on three crystals like wurtzite, d₃₃ was 2 to 20% from the measured one, and a soft crystal's coefficients, or those whose electrons' and atoms' parts largely cancel, can be much further off; none of those tests was on a magnet."}, "notes": ["The coefficients are the independent ones of one structural domain, in Voigt's notation, with x along a and y in the plane of a and b. e is for a held strain, and d for a free crystal. Both change sign in the inverted crystal.", "The remaining notes are on the crystal's structure and ground state.", "r²SCAN+rVV10 can choose the wrong magnetic order, or give one to a crystal that really has none."], "caution": "The crystal's structure or ground state is in some doubt; see the notes after the results.", "values": {"largest_longitudinal_e_C_per_m2": 0.23, "largest_longitudinal_d_pC_per_N": 6.8, "largest_shear_d_pC_per_N": 9.8, "size_of_hydrostatic_d_pC_per_N": 2.9, "largest_longitudinal_g_mV_m_per_N": 42.5, "largest_thickness_coupling_k2_percent": 0.5, "largest_shear_thickness_coupling_k2_percent": 1.7, "largest_clamped_film_e31f_C_per_m2": 0.36, "largest_harvesting_figure_GPa": 0.84, "e_C_per_m2": {"e14": 0.0, "e15": -0.08, "e31": -0.28, "e33": 0.23}, "d_pC_per_N": {"d14": 0.1, "d15": -4.2, "d31": -4.8, "d33": 6.8}, "elastic_constants_GPa": {"C11": 58.7, "C12": 34.8, "C13": 25.7, "C33": 71.1, "C44": 19.5}}, "structure": {"cell": {"a": 11.106, "c": 5.941}, "sites": [["Ba", "6c", 0.1264, 0.3655, 0], ["V", "2a", 0, 0, 0.239], ["V", "2b", "1/3", "2/3", 0.5666], ["S", "2b", "1/3", "2/3", 0.209], ["S", "6c", 0.0685, 0.2021, 0.4884], ["S", "6c", 0.1262, 0.5967, 0.6871]], "relaxed_in": "r²SCAN+rVV10", "starting_structure": "a guess, made by putting other elements into another crystal's structure, and relaxing or resizing it with learned potentials"}, "ground_state": {"method": "r²SCAN+rVV10", "program": "dft", "energy_above_hull_meV_per_atom": 0, "magnetic_order": "ferromagnetic", "kind_of_order_is_decided_in_this_method": false}, "notes_on_the_results": {"notes": ["Perturbation theory here doesn't take r²SCAN with spin, so the electronic permittivity, on which k² and g rest in part, is PBEsol+U's. HSE06 gave no electronic permittivity. The electrons, or their response, did not reach self-consistency. So PBEsol stood in for HSE06, with a U of 2.4 eV on V. In our tests PBEsol+U's value was 8 to 34% above HSE06's in seven magnets, and 81% in one with a narrow gap, so it doesn't compare well with another crystal's in HSE06.", "The longitudinal e is largest in size along c, at +0.23 C/m². Of that, +0.35 comes from the electrons with the atoms held, and −0.12 from the atoms' shifts, to which the vibration at 496 cm⁻¹ (50% S and 50% V, by kinetic energy) gives −0.24.", "A plate's most nearly longitudinal thickness vibration has a coupling k² of up to 0.5%, with the plate's normal along c. Along it, the static permittivity with the cell held is 17.5, and the stiffness against stretching is 71 GPa. A shear thickness vibration's k² is up to 1.7%, with the normal along any direction 36° from c. Its motion is along (x, y, z) = (0.85, 0.00, −0.53) if the normal lies between x and z, with an e of 0.21 C/m² in size and a stiffness at zero field of 19.4 GPa. The static permittivity along that normal is 15.2.", "In a film that its substrate holds in the plane, the transverse coefficient e₃₁,f, which is the charge on its faces for a stretch in the plane, is up to 0.36 C/m² in size, with the film's normal along c. With that normal, e₃₁,f is −0.36 C/m² for any stretch in the plane. Of the −0.36, −0.27 comes from the electrons with the atoms held, and −0.09 from the atoms' shifts, to which the vibration at 46 cm⁻¹ (84% Ba and 16% S, by kinetic energy) gives −0.18. The harvesting figure e₃₁,f²/ε is up to 0.84 GPa, with the normal along c, where the film's relative permittivity is 17.6.", "In size, the largest longitudinal d is 6.8 pC/N, along c. The largest voltage coefficient g of a plate with electrodes on its faces, which is d over the free crystal's permittivity, both along its normal, is 42.5 mV m/N, along c. The largest shear coefficient of any cut is 9.8 pC/N in size, with the field along any direction 33° from c, and the shear in a plane that contains the field. The hydrostatic coefficient, which is the polarisation that an equal pressure on all sides gives, is 2.9 pC/N in size. For a field along the polar axis, in whichever sense gives the larger result, the least of the three principal strain coefficients is −5.7 pC/N.", "A comparison in PBEsol, with a U of 2.4 eV on V, without dispersion forces, on the crystal relaxed again, gave no result. Under a small strain the magnetic atoms' orbitals changed their filling, so the response couldn't be followed. That relaxation, and any run in PBEsol with phonons or Berry phases, count in this record's times, but not in its values.", "The remaining notes are on the crystal's structure and ground state.", "The magnetic order is undecided, since the lowest states are too close to rank with confidence.", "A distortion to a lower symmetry shifts atoms by up to 0.02 Å, which is averaged out in the structure that is given.", "Calculated moments can open a gap as narrow as this crystal's in one that is really a metal, as r²SCAN's do in TaSe₂, though a real gap may also be wider."]}, "run_times": {"this_property": ["r²SCAN+rVV10 finite-difference Γ-point phonons with their ground state (24 atoms, 64 k-points, spin-polarised): 53 min on 16 vCPUs (AMD EPYC).", "r²SCAN+rVV10 single point with Berry-phase polarisation, 82 runs (24 atoms, spin-polarised): from 71 s (112 k-points) to 7.5 min (128 k-points) on 16 vCPUs, summing to 3.2 h.", "HSE06 single point (24 atoms, 12 k-points, spin-polarised): 2.6 min on 16 vCPUs (AMD EPYC).", "HSE06 DFPT permittivity and Born charges with their ground state, stopped by an error, 2 runs (24 atoms, 12 k-points, spin-polarised): 20 to 22 min each on 32 vCPUs (Intel Xeon).", "PBEsol+U single point, 7 runs (24 atoms, spin-polarised): from 21 s (12 k-points, light settings) to 59 s (16 k-points) on 4 vCPUs, summing to 4.2 min.", "PBEsol+U single point, 3 runs (24 atoms, spin-polarised): from 18 s (16 k-points) to 83 s (96 k-points) on 16 vCPUs (AMD EPYC), summing to 2.7 min.", "PBEsol+U search for the lowest filling of the orbitals, 4 runs (24 atoms, spin-polarised, light settings): from 36 s (8 k-points) to 8.6 min (9 k-points) on 4 vCPUs, summing to 17 min.", "PBEsol+U single point with band energies, 4 runs (24 atoms, spin-polarised): from 66 s (64 k-points, bands at 29 k-points) to 2.5 min (64 k-points, bands at 139 k-points) on 16 vCPUs, summing to 6.8 min.", "PBEsol+U DFPT permittivity and Born charges with their ground state (24 atoms, 48 k-points, 432-point k-mesh for the field's response in a reduced basis, spin-polarised): 12 min on 32 vCPUs (AMD EPYC).", "PBEsol+U relaxation, 3 runs (24 atoms, spin-polarised): from 32 s (36 k-points, 2 steps) to 88 s (80 k-points, 2 steps) on 16 vCPUs (AMD EPYC), summing to 3.4 min.", "PBEsol+U DFPT Γ-point phonons, permittivity and Born charges with their ground state (24 atoms, 48 k-points, 432-point k-mesh for the field's response in a reduced basis, spin-polarised): 3.7 h on 32 vCPUs (Intel Xeon).", "PBEsol+U single point with Berry-phase polarisation, 2 runs (24 atoms, 128 k-points, spin-polarised): 79 s to 2.7 min each on 16 vCPUs.", "Together these used 219 vCPU-hours."]}}